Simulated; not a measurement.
{"material": "K₀.₅Na₀.₅SbO₃/NaTa₀.₅Sb₀.₅O₃ on SrTiO₃(001)", "family": "junctions of perovskite oxides", "design": {"substrate": "SrTiO3", "face": "001", "first": "K0.5Na0.5SbO3", "second": "NaTa0.5Sb0.5O3"}, "junction": "K₀.₅Na₀.₅SbO₃/NaTa₀.₅Sb₀.₅O₃ on SrTiO₃(001)", "structure": "perovskite", "substrate": "SrTiO₃", "face": "(001)", "method": {"program": "dft", "version": "0.2.0 for most permittivities and relaxations of superlattices", "settings": "PAW at 520 eV. Each layer is relaxed in r²SCAN as a strained bulk crystal. Its band edges are those of a dielectric-dependent hybrid, which is PBE0 with its share of exact exchange set once to the inverse of the layer's electronic permittivity in r²SCAN. r²SCAN adds the shifts from a finer k-mesh and from spin–orbit coupling. The potentials at the atoms of an r²SCAN superlattice line up the two layers, whose middles are held while the interfaces relax, and the barriers are the mean of its two interfaces'."}, "check_against_measurements": {"summary": "The barrier for holes was compared with five measured junctions (Schafranek et al., 2011; Treske et al., 2015; Baniecki et al., 2017; Kim et al., 2019; Hoffmann et al., 2026), which are too few for a verdict. Two of the five are photoemission values that their authors think 0.3 and 0.4 eV too small, and two more junctions were left out since laboratories disagree. Its mean error was 0.58 eV in a value, more than the measured values' mean size of 0.34 eV, and 0.43 eV in a change between two junctions, which beats predicting no change (0.73 eV) only through one of the five. Two barriers calculated as 1.1 eV were measured as 0.16 and 0.30 eV, and one calculated as −0.54 eV as 0.15 eV. HSE06, which hadn't been chosen beforehand, did better on the same five, with 0.37 eV in a value and 0.16 eV in a change. The barrier for electrons did worse than predicting no change, with a mean error of 1.2 eV on six junctions, whose values were derived from valence offsets and gaps, or from tunnelling fits that their authors call underestimates (Kim et al., 2017 and 2019; Cho et al., 2021). Alloys and the gaps are unchecked.", "properties": {"barrier for holes": {"bar": "missed, with too few cases, an error in a change of 0.43 eV, against a bar of 0.35 and 0.73 for predicting no change, and an error in a value of 0.58 eV, against a bar of 0.17", "least_change_taken_as_resolved": "0.75 eV"}}, "failed": {"barrier for electrons": "an error in a change of 0.83 eV, against a bar of 0.13 and 0.27 for predicting no change"}}, "warnings": "An alloy is one small ordered cell, the interfaces are undoped, and the atoms don't vibrate. Whether a layer could be grown, or would relax its strain, separate or take another structure, is untested. Each bulk layer keeps a centre of inversion, so a ferroelectric is calculated unpolarised. The superlattice's free planes can polarise. In five junctions with a titanate, barring their moves in the plane changed the r²SCAN line-up by up to 0.05 eV. Relaxed in the DFT code's r²SCAN, eleven alloys' lattice constants lay from 0.1% below to 0.8% above the interpolated ones, so an alloy's strains can be out by that much. Two B cations in equal amounts are in rock-salt order, whose gap may be far from a random alloy's. The layers share an AO plane at one interface and a BO₂ plane at the other, and the barriers are the mean of the two. Those planes leave no charge even where the cations' valences differ, so any electron gas is left out.", "definitions": "The barrier for electrons is the second layer's conduction edge less the first's, and that for holes is the first's valence edge less the second's. Of the four methods, the last is the result, and the only one that the check against measurements speaks of. The substrate only sets the lattice in the plane. Strain is positive under tension, against a lattice that in an alloy is interpolated linearly between calculated ones.", "barriers_from_the_first_layer_into_the_second_eV": {"r²SCAN": {"electrons": 2.38, "holes": -0.005}, "HSE06": {"electrons": 2.735, "holes": -0.112}, "dielectric-dependent hybrid": {"electrons": 2.801, "holes": -0.046}, "that hybrid with spin–orbit coupling": {"electrons": 2.79, "holes": -0.044}}, "calculated_alignment": "between straddling and staggered, as one barrier is under 0.1 eV", "layers": [{"material": "K₀.₅Na₀.₅SbO₃", "is_an_ordered_model_of_an_alloy": true, "strains_along_the_cell_vectors_in_the_plane_percent": [0.15, 0.15], "principal_strains_in_the_plane_percent": [0.15, 0.15], "strain_along_the_growth_percent": 0.66, "mean_bonds_A": {"Sb–O": 1.982}, "mean_B_O_B_angles_degrees": {"in the plane": 162.1, "across the plane": 162.2}, "electronic_permittivity_r2scan": 4.2, "share_of_exact_exchange": 0.238, "orbitals_of_the_edges_r2scan": {"valence": {"O 2p": 0.999}, "conduction": {"O 2s": 0.151, "O 2p": 0.489, "Sb 5s": 0.33, "K 4s": 0.013, "Na 3s": 0.015}}, "gap_eV": {"r²SCAN": 1.127, "HSE06": 1.933, "dielectric-dependent hybrid": 2.535, "that hybrid with spin–orbit coupling": 2.54}, "structure_before_relaxing_A": {"symbols": ["O", "O", "O", "O", "O", "O", "O", "O", "O", "O", "O", "O", "Sb", "Sb", "Sb", "Sb", "K", "Na", "K", "Na"], "cell": [[5.524, 0.0, 0.0], [0.0, 5.524, 0.0], [0.0, 0.0, 7.794219]], "positions": [[1.2429, 1.5191, -0.194851], [4.0049, 1.2429, 0.194851], [1.5191, 4.2811, -0.194851], [4.2811, 4.0049, 0.194851], [0.276207, 0.0, 1.948555], [2.485793, 2.762, 1.948555], [1.2429, 1.5191, 4.09196], [4.0049, 1.2429, 3.702259], [1.5191, 4.2811, 4.09196], [4.2811, 4.0049, 3.702259], [-0.276207, 0.0, 5.845665], [3.038207, 2.762, 5.845665], [0.0, 0.0, 0.0], [2.762, 2.762, 0.0], [0.0, 0.0, 3.89711], [2.762, 2.762, 3.89711], [2.762, 0.0, 1.948555], [0.0, 2.762, 1.948555], [2.762, 0.0, 5.845665], [0.0, 2.762, 5.845665]]}, "structure_after_relaxing_A": {"symbols": ["O", "O", "O", "O", "O", "O", "O", "O", "O", "O", "O", "O", "Sb", "Sb", "Sb", "Sb", "K", "Na", "K", "Na"], "cell": [[5.524, 0.0, 0.0], [0.0, 5.524, 0.0], [0.0, 0.0, 7.852325]], "positions": [[1.184198, 1.577803, 7.568361], [3.987895, 1.225893, 1e-06], [1.536105, 4.298107, 7.852324], [4.339802, 3.946197, 0.283964], [0.14879, 0.268087, 1.963081], [2.493908, 2.613235, 1.963081], [1.184198, 1.577803, 4.210126], [3.987895, 1.225893, 3.926161], [1.536105, 4.298107, 3.926164], [4.339802, 3.946197, 3.642199], [5.37521, -0.268087, 5.889244], [3.030092, 2.910765, 5.889244], [-0.0, -0.0, -0.0], [2.762, 2.762, -0.0], [-0.0, -0.0, 3.926163], [2.762, 2.762, 3.926163], [2.805374, -0.043367, 1.963081], [0.057631, 2.704575, 1.963081], [2.718626, 0.043367, 5.889244], [-0.057631, 2.819425, 5.889244]]}}, {"material": "NaTa₀.₅Sb₀.₅O₃", "is_an_ordered_model_of_an_alloy": true, "strains_along_the_cell_vectors_in_the_plane_percent": [1.21, 1.21], "principal_strains_in_the_plane_percent": [1.21, 1.21], "strain_along_the_growth_percent": -0.19, "mean_bonds_A": {"Ta–O": 1.983, "Sb–O": 1.98}, "mean_B_O_B_angles_degrees": {"in the plane": 158.5, "across the plane": 156.0}, "electronic_permittivity_r2scan": 4.05, "share_of_exact_exchange": 0.247, "orbitals_of_the_edges_r2scan": {"valence": {"O 2p": 0.998}, "conduction": {"O 2s": 0.149, "O 2p": 0.157, "Ta 6s": 0.008, "Ta 5d": 0.372, "Sb 5s": 0.311}}, "gap_eV": {"r²SCAN": 3.502, "HSE06": 4.556, "dielectric-dependent hybrid": 5.29, "that hybrid with spin–orbit coupling": 5.286}, "structure_before_relaxing_A": {"symbols": ["O", "O", "O", "O", "O", "O", "O", "O", "O", "O", "O", "O", "Ta", "Sb", "Sb", "Ta", "Na", "Na", "Na", "Na"], "cell": [[5.524, 0.0, 0.0], [0.0, 5.524, 0.0], [0.0, 0.0, 7.663532]], "positions": [[1.2429, 1.5191, -0.191583], [4.0049, 1.2429, 0.191583], [1.5191, 4.2811, -0.191583], [4.2811, 4.0049, 0.191583], [0.276208, 0.0, 1.915883], [2.485792, 2.762, 1.915883], [1.2429, 1.5191, 4.023349], [4.0049, 1.2429, 3.640183], [1.5191, 4.2811, 4.023349], [4.2811, 4.0049, 3.640183], [-0.276208, 0.0, 5.747649], [3.038208, 2.762, 5.747649], [0.0, 0.0, 0.0], [2.762, 2.762, 0.0], [0.0, 0.0, 3.831766], [2.762, 2.762, 3.831766], [2.762, 0.0, 1.915883], [0.0, 2.762, 1.915883], [2.762, 0.0, 5.747649], [0.0, 2.762, 5.747649]]}, "structure_after_relaxing_A": {"symbols": ["O", "O", "O", "O", "O", "O", "O", "O", "O", "O", "O", "O", "Ta", "Sb", "Sb", "Ta", "Na", "Na", "Na", "Na"], "cell": [[5.524, 0.0, 0.0], [0.0, 5.524, 0.0], [-0.000768, 0.0, 7.703996]], "positions": [[1.212504, 1.547104, 7.416194], [3.972919, 1.214361, 0.283316], [1.550313, 4.309639, 7.420681], [4.310728, 3.976896, 0.287802], [0.403034, 0.067118, 1.929773], [2.358582, 2.829118, 1.922225], [1.210535, 1.547639, 4.135314], [3.974888, 1.214896, 3.564196], [1.548344, 4.309104, 4.1398], [4.312697, 3.976361, 3.568683], [5.120198, -0.067118, 5.774224], [3.16465, 2.694882, 5.781771], [0.0, 0.0, 0.0], [2.762, 2.762, 0.0], [-0.000384, 0.0, 3.851998], [2.761616, 2.762, 3.851998], [2.792132, -0.124296, 1.923913], [-0.030516, 2.637704, 1.928085], [2.7311, 0.124296, 5.780083], [0.029748, 2.886296, 5.775911]]}}], "superlattice": {"thicknesses_A": {"K₀.₅Na₀.₅SbO₃": 21.6, "NaTa₀.₅Sb₀.₅O₃": 25.0}, "atoms_held": [1, 3, 6, 8, 11, 14, 17, 20, 23, 26, 29, 31, 34, 36, 39, 42, 45, 48, 51, 53, 56, 59, 63, 66, 70, 73, 76, 79, 82, 85, 89, 92, 95, 98, 102, 105, 108, 111, 115, 118], "structure_before_relaxing_A": {"symbols": ["O", "O", "O", "O", "O", "O", "O", "O", "O", "O", "O", "O", "O", "O", "O", "O", "O", "O", "O", "O", "O", "O", "O", "O", "O", "O", "O", "O", "O", "O", "O", "O", "O", "Sb", "Sb", "Sb", "Sb", "Sb", "Sb", "Sb", "Sb", "Sb", "Sb", "Sb", "K", "K", "K", "Na", "Na", "Na", "K", "K", "Na", "Na", "Na", "O", "O", "O", "O", "O", "O", "O", "O", "O", "O", "O", "O", "O", "O", "O", "O", "O", "O", "O", "O", "O", "O", "O", "O", "O", "O", "O", "O", "O", "O", "O", "O", "O", "O", "O", "O", "O", "O", "O", "Ta", "Ta", "Ta", "Sb", "Sb", "Sb", "Sb", "Sb", "Sb", "Sb", "Ta", "Ta", "Ta", "Na", "Na", "Na", "Na", "Na", "Na", "Na", "Na", "Na", "Na", "Na", "Na", "Na"], "cell": [[5.524, 0.0, 0.0], [0.0, 5.524, 0.0], [-0.002496, 0.0, 46.631881]], "positions": [[1.181702, 1.577803, 46.347917], [1.184198, 1.577803, 7.568361], [1.184198, 1.577803, 15.420686], [3.987895, 1.225893, 7.852326], [3.987895, 1.225893, 15.704651], [1.536105, 4.298107, -1e-06], [1.536105, 4.298107, 7.852324], [1.536105, 4.298107, 15.704649], [4.339802, 3.946197, 8.136289], [4.339802, 3.946197, 15.988614], [0.14879, 0.268087, 1.963081], [0.14879, 0.268087, 9.815406], [0.14879, 0.268087, 17.667731], [2.493908, 2.613235, 1.963081], [2.493908, 2.613235, 9.815406], [2.493908, 2.613235, 17.667731], [1.184198, 1.577803, 4.210126], [1.184198, 1.577803, 12.062451], [1.184198, 1.577803, 19.914776], [3.987895, 1.225893, 3.926161], [3.987895, 1.225893, 11.778486], [3.987895, 1.225893, 19.630811], [1.536105, 4.298107, 3.926164], [1.536105, 4.298107, 11.778489], [1.536105, 4.298107, 19.630814], [4.339802, 3.946197, 3.642199], [4.339802, 3.946197, 11.494524], [4.339802, 3.946197, 19.346849], [5.37521, 5.255913, 5.889244], [5.37521, 5.255913, 13.741569], [3.030092, 2.910765, 5.889244], [3.030092, 2.910765, 13.741569], [3.030092, 2.910765, 21.593894], [0.0, 0.0, -0.0], [0.0, 0.0, 7.852325], [0.0, 0.0, 15.70465], [2.762, 2.762, 7.852325], [2.762, 2.762, 15.70465], [0.0, 0.0, 3.926163], [0.0, 0.0, 11.778488], [0.0, 0.0, 19.630813], [2.762, 2.762, 3.926163], [2.762, 2.762, 11.778488], [2.762, 2.762, 19.630813], [2.805374, 5.480633, 1.963081], [2.805374, 5.480633, 9.815406], [2.805374, 5.480633, 17.667731], [0.057631, 2.704575, 1.963081], [0.057631, 2.704575, 9.815406], [0.057631, 2.704575, 17.667731], [2.718626, 0.043367, 5.889244], [2.718626, 0.043367, 13.741569], [5.466369, 2.819425, 5.889244], [5.466369, 2.819425, 13.741569], [5.466369, 2.819425, 21.593894], [1.21308, 1.547104, 23.232091], [1.212312, 1.547104, 30.936087], [1.211544, 1.547104, 38.640083], [3.972727, 1.214361, 23.803209], [3.971959, 1.214361, 31.507205], [3.971191, 1.214361, 39.211201], [3.972919, 1.214361, 0.283316], [1.550889, 4.309639, 23.236578], [1.550121, 4.309639, 30.940574], [1.549353, 4.309639, 38.64457], [4.310536, 3.976896, 23.807695], [4.309768, 3.976896, 31.511691], [4.309, 3.976896, 39.215687], [4.310728, 3.976896, 0.287802], [0.402842, 0.067118, 25.449666], [0.402074, 0.067118, 33.153662], [0.401306, 0.067118, 40.857658], [2.35839, 2.829118, 25.442118], [2.357622, 2.829118, 33.146114], [2.356854, 2.829118, 40.85011], [1.210343, 1.547639, 27.655207], [1.209575, 1.547639, 35.359203], [1.208807, 1.547639, 43.063199], [3.974696, 1.214896, 27.084089], [3.973928, 1.214896, 34.788085], [3.97316, 1.214896, 42.492081], [1.548152, 4.309104, 27.659693], [1.547384, 4.309104, 35.363689], [1.546616, 4.309104, 43.067685], [4.312505, 3.976361, 27.088576], [4.311737, 3.976361, 34.792572], [4.310969, 3.976361, 42.496568], [5.120774, 5.456882, 21.590121], [5.120006, 5.456882, 29.294117], [5.119238, 5.456882, 36.998113], [5.11847, 5.456882, 44.702109], [3.164458, 2.694882, 29.301664], [3.16369, 2.694882, 37.00566], [3.162922, 2.694882, 44.709656], [-0.000192, 0.0, 23.519893], [-0.00096, 0.0, 31.223889], [-0.001728, 0.0, 38.927885], [2.761808, 2.762, 23.519893], [2.76104, 2.762, 31.223889], [2.760272, 2.762, 38.927885], [2.762, 2.762, -0.0], [-0.000576, 0.0, 27.371891], [-0.001344, 0.0, 35.075887], [-0.002112, 0.0, 42.779883], [2.761424, 2.762, 27.371891], [2.760656, 2.762, 35.075887], [2.759888, 2.762, 42.779883], [2.79194, 5.399704, 25.443806], [2.791172, 5.399704, 33.147802], [2.790404, 5.399704, 40.851798], [5.493292, 2.637704, 25.447978], [5.492524, 2.637704, 33.151974], [5.491756, 2.637704, 40.85597], [2.731676, 0.124296, 21.59598], [2.730908, 0.124296, 29.299976], [2.73014, 0.124296, 37.003972], [2.729372, 0.124296, 44.707968], [0.029556, 2.886296, 29.295804], [0.028788, 2.886296, 36.9998], [0.02802, 2.886296, 44.703796]]}, "structure_after_relaxing_A": {"symbols": ["O", "O", "O", "O", "O", "O", "O", "O", "O", "O", "O", "O", "O", "O", "O", "O", "O", "O", "O", "O", "O", "O", "O", "O", "O", "O", "O", "O", "O", "O", "O", "O", "O", "Sb", "Sb", "Sb", "Sb", "Sb", "Sb", "Sb", "Sb", "Sb", "Sb", "Sb", "K", "K", "K", "Na", "Na", "Na", "K", "K", "Na", "Na", "Na", "O", "O", "O", "O", "O", "O", "O", "O", "O", "O", "O", "O", "O", "O", "O", "O", "O", "O", "O", "O", "O", "O", "O", "O", "O", "O", "O", "O", "O", "O", "O", "O", "O", "O", "O", "O", "O", "O", "O", "Ta", "Ta", "Ta", "Sb", "Sb", "Sb", "Sb", "Sb", "Sb", "Sb", "Ta", "Ta", "Ta", "Na", "Na", "Na", "Na", "Na", "Na", "Na", "Na", "Na", "Na", "Na", "Na", "Na"], "cell": [[5.524, 0.0, 0.0], [0.0, 5.524, 0.0], [-0.002496, 0.0, 46.631881]], "positions": [[1.194913, 1.560394, 46.323148], [1.184198, 1.577803, 7.568361], [1.176087, 1.572154, 15.424264], [3.987895, 1.225893, 7.852326], [3.9845, 1.22212, 15.754616], [1.602332, 4.340013, 46.410363], [1.536105, 4.298107, 7.852324], [1.534676, 4.293859, 15.667756], [4.339802, 3.946197, 8.136289], [4.334896, 3.937658, 15.98526], [0.206489, 0.21225, 1.965451], [0.14879, 0.268087, 9.815406], [0.201264, 0.215299, 17.671905], [2.419104, 2.665165, 1.960981], [2.493908, 2.613235, 9.815406], [2.432328, 2.665597, 17.680013], [1.17638, 1.568813, 4.213453], [1.184198, 1.577803, 12.062451], [1.19818, 1.571763, 19.942379], [3.985564, 1.225918, 3.862948], [3.987895, 1.225893, 11.778486], [3.950056, 1.168395, 19.5587], [1.528294, 4.288462, 3.981269], [1.536105, 4.298107, 11.778489], [1.609335, 4.342718, 19.865718], [4.328098, 3.941032, 3.64862], [4.339802, 3.946197, 11.494524], [4.402252, 3.894448, 19.311144], [5.356169, 5.269988, 5.889799], [5.37521, 5.255913, 13.741569], [3.042635, 2.889768, 5.888071], [3.030092, 2.910765, 13.741569], [3.187766, 2.795453, 21.572066], [0.002139, -0.011341, -0.000871], [-0.0, 0.0, 7.852325], [-0.001712, -0.01291, 15.707272], [2.762, 2.762, 7.852325], [2.751526, 2.75772, 15.710202], [-0.004381, -0.012595, 3.925292], [0.0, 0.0, 11.778488], [0.005551, -0.007634, 19.637158], [2.74924, 2.756323, 3.926905], [2.762, 2.762, 11.778488], [2.789823, 2.753383, 19.64284], [2.788735, 5.444955, 1.956818], [2.805374, 5.480633, 9.815406], [2.792858, 5.446512, 17.680987], [0.020195, 2.643919, 2.006285], [0.057631, 2.704575, 9.815406], [0.028981, 2.650115, 17.637631], [2.723182, 0.046815, 5.887944], [2.718626, 0.043367, 13.741569], [5.4712, 2.823901, 5.89189], [5.466369, 2.819425, 13.741569], [5.54953, 2.879336, 21.553388], [1.210207, 1.568447, 23.206384], [1.212312, 1.547104, 30.936087], [1.209378, 1.548649, 38.633266], [3.970527, 1.212585, 23.72167], [3.971959, 1.214361, 31.507205], [3.966697, 1.208412, 39.203862], [3.954862, 1.172888, 0.083753], [1.580174, 4.335278, 23.275349], [1.550121, 4.309639, 30.940574], [1.552433, 4.310415, 38.660131], [4.325321, 3.978822, 23.80173], [4.309768, 3.976896, 31.511691], [4.313341, 3.972568, 39.217472], [4.399621, 3.894324, 0.339807], [0.387827, 0.097469, 25.437491], [0.402074, 0.067118, 33.153662], [0.387357, 0.097951, 40.859554], [2.382687, 2.802018, 25.428481], [2.357622, 2.829118, 33.146114], [2.369238, 2.796953, 40.851412], [1.207848, 1.555622, 27.649949], [1.209575, 1.547639, 35.359203], [1.20497, 1.556244, 43.085132], [3.97052, 1.208541, 27.088597], [3.973928, 1.214896, 34.788085], [3.97291, 1.203795, 42.558736], [1.55653, 4.316579, 27.631628], [1.547384, 4.309104, 35.363689], [1.574691, 4.332188, 43.014769], [4.321959, 3.973021, 27.081324], [4.311737, 3.976361, 34.792572], [4.327946, 3.968078, 42.480577], [5.202867, 5.381264, 21.566], [5.128593, 5.452917, 29.290362], [5.119238, 5.456882, 36.998113], [5.128237, 5.327211, 44.71008], [3.160704, 2.701191, 29.297691], [3.16369, 2.694882, 37.00566], [3.118692, 2.789237, 44.712767], [0.017309, -0.000976, 23.502335], [-0.00096, 0.0, 31.223889], [-0.002403, 0.001477, 38.929169], [2.767389, 2.770565, 23.498454], [2.76104, 2.762, 31.223889], [2.762113, 2.75931, 38.927423], [2.785683, 2.75219, 0.008728], [0.001544, 0.003759, 27.36494], [-0.001344, 0.0, 35.075887], [0.010704, -0.003445, 42.787132], [2.766263, 2.76264, 27.36317], [2.760656, 2.762, 35.075887], [2.762265, 2.769866, 42.782812], [2.796323, 5.41215, 25.420321], [2.791172, 5.399704, 33.147802], [2.791483, 5.407814, 40.865758], [5.507046, 2.640166, 25.43665], [5.492524, 2.637704, 33.151974], [5.500665, 2.632907, 40.853439], [2.769282, 0.109749, 21.577506], [2.733178, 0.122586, 29.291969], [2.73014, 0.124296, 37.003972], [2.750849, 0.111573, 44.704253], [0.029941, 2.887621, 29.292004], [0.028788, 2.886296, 36.9998], [0.008391, 2.880208, 44.723931]]}}, "run_times": ["r²SCAN relaxation of a strained layer in the DFT code, 4 runs (20 atoms): 26 to 57 s each on 16 vCPUs (AMD EPYC).", "r²SCAN bands and permittivity of a strained layer in the DFT code, 2 runs (20 atoms): 54 to 126 s each on 16 vCPUs (AMD EPYC).", "r²SCAN, HSE06, dielectric-dependent hybrid and spin–orbit levels of a strained layer in the DFT code, 2 runs (20 atoms): 77 to 86 s each on 16 vCPUs (AMD EPYC).", "r²SCAN relaxation of the superlattice (120 atoms): 270 s on 16 vCPUs (Intel Xeon)."]}